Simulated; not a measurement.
{"formula": "UIr3", "space_group": "Pm-3m", "property": "Bader charges", "method": {"name": "r²SCAN, with Bader's analysis of the density", "program": "our DFT code", "known_error": "In our tests on over 100 crystals, our DFT code's and VASP's mean charges of an element differed by 0.01 e in the median, and by about 0.3 e at most, in perchlorates, where our DFT code's match a calculation with all the electrons."}, "notes": ["A Bader charge is not an oxidation state: in a salt it's usually smaller, and in an alloy it also counts how the atoms share the space.", "Our own script averages the atoms' charges, and gives any maximum of the density on a bond between two like atoms of a non-metal or metalloid to those atoms.", "Electrons between the atoms, as in an electride, count as an atom's unless the density has a maximum there.", "The values leave out spin–orbit coupling.", "The remaining notes are on the crystal's structure and ground state.", "A partly filled 5f shell has several states in r²SCAN, and a calculation can end in one that is up to 0.1 eV per atom above the lowest, with another gap and another ranking of the magnetic orders. In our tests, r²SCAN's volumes for metals with moments on uranium ran from 4% too small to 7% too large.", "DFT can miss strong correlation in the 5f bands of uranium, so the real states at the Fermi level may be quite different.", "r²SCAN can give a metal moments that are too large, or that the real one lacks, and can choose the wrong order."], "caution": "The crystal's structure or ground state is in some doubt; see the notes after the results.", "structure": {"cell": {"a": 4.029}, "sites": [["U", "1a", 0, 0, 0], ["Ir", "3c", 0, 0.5, 0.5]], "relaxed_in": "r²SCAN", "starting_structure": "a measured one from the Crystallography Open Database"}, "values": {"mean_charges_e": {"U": 1.64, "Ir": -0.55}, "mean_basin_volumes_Å3": {"U": 15.5, "Ir": 16.6}}, "ground_state": {"method": "r²SCAN", "program": "our DFT code", "energy_above_hull_meV_per_atom": 0, "magnetic_order": "ferromagnetic", "kind_of_order_is_decided_in_this_method": false}, "notes_on_the_results": {"notes": ["The remaining notes are on the crystal's structure and ground state.", "The ground state's moments on uranium are the spins alone, without the orbital moments that spin–orbit coupling brings. The real moments on uranium, and their order, may be quite different, and in many such metals they vanish.", "The magnetic order is undecided, since the lowest states are too close to rank with confidence.", "Spin–orbit coupling takes the ground state's largest spin moment from 0.80 to 0.42 μB."]}, "run_times": {"this_property": ["Our DFT code, r²SCAN single point with Bader charges (4 atoms, 3,456 k-points, spin-polarised): 54 s on 4 vCPUs (AMD EPYC)."]}}